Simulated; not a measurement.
{"formula": "CaNi2As2", "space_group": "I4/mmm", "property": "plasma frequency and Fermi velocity", "method": {"name": "r²SCAN", "program": "The DFT code and BoltzTraP2 26.3.1", "known_error": "In our tests on 28 metals, its plasma frequencies missed the measured ones by 13% in the median and were mostly too high, most of all in the magnets Fe and FeSn, at 1.7 and 2.6 times the measured."}, "notes": ["BoltzTraP2 interpolated the bands from 1814 irreducible k-points. The sums over the Fermi surface are at 300 K, without spin–orbit coupling. The plasma frequency is Drude's, unscreened. All electrons are taken to have one mean free path λ, which isn't calculated. Correlations that make electrons heavier are left out."], "values": {"plasma_frequency_eV": 4.74, "rms_fermi_velocity_1e5_m_per_s": 5.53, "resistivity_times_mean_free_path_1e-16_ohm_m2": 12.4, "lowest_plasma_frequency_eV": 4.3, "highest_plasma_frequency_eV": 5.51, "resistivity_times_mean_free_path_along_best_axis_1e-16_ohm_m2": 9.7, "resistivity_times_mean_free_path_along_worst_axis_1e-16_ohm_m2": 14.4}, "measured": ["Measured: plasma energy 4.34 eV (single crystal, in the basal plane, 300 K, ab-plane reflectance)."], "structure": {"cell": {"a": 4.055, "c": 9.935}, "sites": [["Ca", "2a", 0, 0, 0], ["Ni", "4d", 0, 0.5, 0.25], ["As", "4e", 0, 0, 0.3678]], "relaxed_in": "r²SCAN", "starting_structure": "a calculated one from the Alexandria database"}, "ground_state": {"method": "r²SCAN", "program": "dft", "energy_above_hull_meV_per_atom": 0, "magnetic_order": "none"}, "notes_on_the_results": {"notes": ["The plasma frequency is 4.30 eV in the ab plane and 5.51 along c, with a root mean square of 4.74. On their own k-mesh, these sums have 0.46 states per eV and atom at the Fermi level.", "The resistivity times λ is 14.4 × 10⁻¹⁶ Ω m² in the ab plane and 9.70 along c, with a harmonic mean of 12.4.", "The remaining notes are on the crystal's structure and ground state.", "The crystal's relaxation began in space group C2/m with 5 atoms in the primitive cell, and ended within 0.03 Å of the higher symmetry of space group I4/mmm."]}, "run_times": {"this_property": ["r²SCAN single point with band energies, 3 runs (5 atoms, 512 k-points): from 18 s to 24 s (both of those: bands at 320 k-points) on 4 vCPUs (AMD EPYC), summing to 61 s.", "r²SCAN single point with band energies, 2 runs (5 atoms, 512 k-points): 10 s (bands at 741 k-points) and 15 s (bands at 1,814 k-points) on 16 vCPUs (AMD EPYC).", "BoltzTraP2, band interpolation and Boltzmann transport, 3 runs (5 atoms, 5 bands): from 6 s (238 irreducible k-points) to 24 s (1,814 irreducible k-points) on 4 vCPUs (AMD EPYC), summing to 38 s.", "Together these used 13 vCPU-minutes."]}}